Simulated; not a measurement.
{"formula": "Ga3AlN4", "space_group": "P-43m", "property": "point defect", "of": {"defect": "Mg on Al's site"}, "method": {"name": "r²SCAN supercell at one k-point, searched from several starting structures in PBEsol, corrected for its size, and set against HSE06's band edges", "program": "VASP 6.6.1, with our DFT code for the band edges and the permittivity, and pydefect 0.10.1 for the correction", "known_error": "Twenty-four acceptors' levels were 0.26 eV from measured ones on average, and mostly too deep, and localised holes were up to 0.8 eV too deep; formation energies were 0.5 eV off for Schottky and Frenkel pairs, nearly all in halides, and a like calculation of neutral oxygen vacancies was 0.8 eV off."}, "notes": ["Charges from +1 to −1 were calculated, in a supercell of 72 atoms whose images lie 10.0 Å apart. There, at one mean-value k-point, away from Γ, VASP relaxed seven defect structures with PBEsol, and then, with r²SCAN, the best at each charge that the defect held. A relaxation stops, often at its first step in the second functional, once it is predicted to gain under 4 meV more in the first or 8 meV in the second, and that gain is counted. One that runs out of steps may have up to 50 meV left. The size correction (after Kumagai and Oba) uses a static permittivity of 9.4.", "The remaining notes are on the crystal's structure and ground state.", "The gap in r²SCAN is typically 20 to 30% too narrow, by our tests."], "caution": "Some of these results are doubtful; see the notes after them.", "structure": {"cell": {"a": 4.466}, "sites": [["Ga", "3c", 0, 0.5, 0.5], ["Al", "1a", 0, 0, 0], ["N", "4e", 0.2447, 0.2447, 0.2447]], "relaxed_in": "r²SCAN", "starting_structure": "a calculated one from the Open Quantum Materials Database"}, "values": {"host_band_gap_eV": 3.63, "stable_charges": [0, -1], "further_charges_may_be_stable": true, "transition_levels": [{"charges": "0/-1", "above_valence_band_eV": 0.68, "below_conduction_band_eV": 2.95}], "formation_energy_with_fermi_level_at_valence_band_top_eV": {"0": 2.16, "-1": 2.84}, "formation_energy_with_fermi_level_in_mid_gap_eV": 1.02, "growth_for_these_energies": {"favours_the_defect": "most", "chemical_potentials_from_elements_at_0_K_eV": {"Mg": -0.85, "Al": -2.23}, "in_equilibrium_with": ["the phases into which the crystal would decompose, in its place", "N₂ gas at 1000 K and 1 bar", "solid GaN from the Materials Project", "solid Mg₃N₂ from the Materials Project"]}, "unpaired_electrons": {"0": 1, "-1": 0}}, "ground_state": {"method": "r²SCAN", "program": "our DFT code", "energy_above_hull_meV_per_atom": 12, "magnetic_order": "none"}, "notes_on_the_results": {"notes": ["Aligned by the mean electrostatic potential, HSE06's valence-band top lies 0.59 eV below r²SCAN's, and its conduction-band bottom 0.24 eV above r²SCAN's, whose gap is 2.80 eV with the supercell's settings. Unless it is said below, a deep level stays put while those edges move, so its depth changes by that edge's shift.", "At the level (0/−1) the hole is localised on a single N (one with 3 Ga and 1 Mg neighbours), though it is at the point of spreading. Its energy is taken from the orbital that it empties, in the distorted cell with that orbital filled, since r²SCAN would spread it out, and moves with the valence-band top from r²SCAN to HSE06. In our tests holes that spread this far over their neighbours came out 0.2 to 0.3 eV too deep in a cell of the usual size. It isn't known whether the defect can turn positive, since no starting structure put a second hole into the first one's distortion.", "At a charge of −1, it has 4 N at 2.02 Å, where Al had 4 N at 1.89 Å. At a charge of 0 the defect has the localised hole. 47% of its orbital is on one N, with 12% in all on two more N nearby. The first N's 3 bonds to Ga, of 1.91 Å, lengthen by 0.04 Å, and its bond to Mg, of 2.02 Å, lengthens by 0.20 Å.", "These energies put the crystal 12 meV per atom above its competing phases of other formulas, which is within the functional's error, so it is taken as level with them, which narrows the chemical potentials' range or fixes them.", "The following capture's numbers are only for information, and aren't settled, since the carrier is loosely trapped, and in GaN such a one's emission came out 0.8 eV too low. At a charge of 0 the defect can capture an electron from the conduction-band bottom, which frees 2.95 eV. The atoms then move, by 1.5 amu^½ Å in mass-weighted distance, and give 0.67 eV to phonons, so the emission peaks at 2.28 eV. Of that relaxation, 0.18 eV is the correction for the cell's size, mostly for the ions' polarisation beyond it. The motion and its forces are only those within the cell. By the forces that set off that motion, the phonons' mean energy is 60 meV, and so the Huang–Rhys factor is 11. That makes the band 0.47 eV wide at half its height in the cold, and 0.52 eV at 300 K. The two states' parabolas cross 1.9 eV up, which is the classical barrier to capture without light. Any error in HSE06's gap passes into these energies.", "With the Fermi level at the valence-band top, the formation energy is 3.95 eV at a charge of +1. By these runs that charge is never stable, and in a larger cell the defect may not keep it.", "N₂ is taken as no richer than at 1000 K and 1 bar, and all else is at 0 K. With the Fermi level less than 0.79 eV below the conduction-band bottom its energy is below zero, so it would form until it had pushed the Fermi level back.", "Only the nearest neighbours are listed, so longer bonds may be left out. HSE06 often makes so wide a gap too narrow, by a few tenths of an eV or, in the widest, by over 2 eV, so levels may lie further from one edge or both than is given, and one just inside the true gap may be missed. The edges' error also passes into the formation energies of charged states, and of those with a shallow or localised carrier.", "The remaining notes are on the crystal's structure and ground state.", "Another structure of this formula, one from the Materials Project in space group Pm, lies 8 meV per atom below the crystal."]}, "run_times": {"this_property": ["Our DFT code, r²SCAN single point (8 atoms, 5×5×5 k-mesh): 5 s on 4 vCPUs (AMD EPYC).", "Our DFT code, HSE06 single point (8 atoms, 5×5×5 k-mesh): 6 s on 16 vCPUs (AMD EPYC).", "Our DFT code, r²SCAN single point with band energies (8 atoms, 256 k-points, bands at 4 k-points): 6 s on 4 vCPUs (AMD EPYC).", "Our DFT code, r²SCAN DFPT Γ-point phonons, permittivity and Born charges with their ground state (8 atoms, 256 k-points, further k-points of its own for the field's response): 11 s on 16 vCPUs (AMD EPYC).", "pydefect, finite-size charge corrections, 9 runs: 2 to 3 s each on 4 vCPUs (AMD EPYC), summing to 19 s.", "Its runs, timed or not, include those on the perfect crystal, and any on an element, but not those behind its hull of competing phases."]}}